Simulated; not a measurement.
{"formula": "SrCa2Mg", "space_group": "P4mm", "property": "electric field gradients and quadrupole couplings", "method": {"name": "r²SCAN", "program": "dft", "known_error": "In our tests on 74 crystals, 83 quadrupole couplings of various elements lay typically 10% from the measured ones, and within 25% four times in five, though small ones can be far off."}, "notes": ["The gradients are for atoms at rest. Vzz is the tensor's principal value of largest size. A coupling is the size of eQVzz/h, for the isotope's tabulated quadrupole moment Q (Stone, IAEA, INDC(NDS)-0833, 2021). A site's number counts its element's sites in the structure's order."], "caution": "Some of these results are doubtful; see the notes after them.", "values": {"sites": {"Sr": {"Vzz_1e21_V_per_m2": -1.33, "asymmetry": 0.0, "isotope": "87Sr", "quadrupole_coupling_size_MHz": 9.79, "highest_NQR_line_MHz": 1.63}, "Ca1": {"Vzz_1e21_V_per_m2": 0.5, "asymmetry": 0.0, "isotope": "43Ca", "quadrupole_coupling_size_MHz": 0.493, "highest_NQR_line_MHz": 0.106}, "Ca2": {"Vzz_1e21_V_per_m2": -0.12, "asymmetry": 0.0, "isotope": "43Ca", "quadrupole_coupling_size_MHz": 0.121, "highest_NQR_line_MHz": 0.026}, "Mg": {"Vzz_1e21_V_per_m2": 0.03}}}, "structure": {"cell": {"a": 4.092, "c": 9.642}, "sites": [["Sr", "1a", 0, 0, 0], ["Ca", "1a", 0, 0, 0.4193], ["Ca", "1b", 0.5, 0.5, 0.6918], ["Mg", "1b", 0.5, 0.5, 0.2291]], "relaxed_in": "r²SCAN", "starting_structure": "a calculated one from the Alexandria database"}, "ground_state": {"method": "r²SCAN", "program": "dft", "energy_above_hull_meV_per_atom": 32, "magnetic_order": "none"}, "notes_on_the_results": {"notes": ["At Sr, Ca1 and Ca2, a coarser mesh of k-points may change the gradient by up to a quarter, or by 0.04 × 10²¹ V/m² where it is small.", "At Mg the asymmetry comes out as 0.00, with Vzz along c, and 25Mg's coupling and highest NQR line as 0.154 and 0.046 MHz. Only Vzz is given as a value, and it shows only that the gradient is near zero, since in a metal so small a one may be mostly the k-mesh's noise."]}, "run_times": {"this_property": ["r²SCAN single point with electric field gradients (4 atoms, 6,272 k-points): 11 s on 16 vCPUs (AMD EPYC).", "r²SCAN single point with electric field gradients (4 atoms, 2,352 k-points): 13 s on 4 vCPUs (AMD EPYC).", "Together these used 3.8 vCPU-minutes."]}}